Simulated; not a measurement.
{"formula": "IrGe", "space_group": "P6_3/mmc", "property": "Bader charges", "method": {"name": "r²SCAN, with Bader's analysis of the density", "program": "our DFT code", "known_error": "In our tests on over 100 crystals, our DFT code's and VASP's mean charges of an element differed by 0.01 e in the median, and by about 0.3 e at most, in perchlorates, where our DFT code's match a calculation with all the electrons."}, "notes": ["A Bader charge is not an oxidation state: in a salt it's usually smaller, and in an alloy it also counts how the atoms share the space.", "Our own script averages the atoms' charges, and gives any maximum of the density on a bond between two like atoms of a non-metal or metalloid to those atoms.", "Electrons between the atoms, as in an electride, count as an atom's unless the density has a maximum there.", "The values leave out spin–orbit coupling."], "structure": {"cell": {"a": 3.687, "c": 5.492}, "sites": [["Ir", "2a", 0, 0, 0], ["Ge", "2c", "1/3", "2/3", 0.25]], "relaxed_in": "r²SCAN", "starting_structure": "a calculated one from the Alexandria database"}, "values": {"mean_charges_e": {"Ir": -0.62, "Ge": 0.62}, "mean_basin_volumes_Å3": {"Ir": 19.1, "Ge": 13.2}}, "ground_state": {"method": "r²SCAN", "program": "our DFT code", "energy_above_hull_meV_per_atom": 59, "magnetic_order": "none"}, "notes_on_the_results": {"notes": ["The remaining notes are on the crystal's structure and ground state.", "The crystal lies 59 meV per atom above another structure of this formula, a measured one (COD 9008933) in space group Pnma."]}, "run_times": {"this_property": ["Our DFT code, r²SCAN single point with Bader charges (4 atoms, 3,888 k-points): 17 s on 4 vCPUs (AMD EPYC)."]}}